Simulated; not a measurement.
{"title": "A matched pair for the selective deposition of Mo: MoCl₅, with pyridine as the inhibitor, on TaN(100) and on SiO₂", "precursor": "MoCl₅ [molybdenum pentachloride]", "inhibitor": "pyridine", "co-reactant": "H₂ [hydrogen]", "series": ["Selective deposition: MoCl₅ [molybdenum pentachloride], after pyridine, on two surfaces. The first is each member in turn, and the second is amorphous SiO₂ with 4.1 OH per nm²", "Selective deposition: MoCl₅ [molybdenum pentachloride], after each inhibitor, on two surfaces. The first is bare cubic TaN(100), distorted, and the second is amorphous SiO₂ with 4.1 OH per nm²"], "method": "Plane-wave PAW DFT, on periodic slabs. Learned potentials quenched any glass and proposed the poses and paths, and r²SCAN+rVV10 refined the lowest, so it gives the structures, bond lengths and charges. The other functionals' energies are single points on those structures, with hybrids only where the slab has a gap. A lower pose or path may exist, and only a few sorts of first reaction were searched. On a layer those were up to three sorts at what is left of the surface, and one attack on the inhibitor.", "known_errors": "Such calculations failed our test of whether they predict a measured selectivity. A kinetic rule, which we fixed beforehand, turned their energies into a call of growth on one surface, on the other, or with no selectivity. It was right for 22 of 50 published cases (44%), where always saying “no selectivity” is right for 25. Of the 25 selective cases it got 6 and had 3 backwards, and it called 9 of the other 25 selective. Where all the functionals agreed it was right for 19 of 38. On 24 further cases it got 11, as does that same guess. This tests the slabs, the energies and that rule together, and says nothing of any one energy's accuracy. The simpler comparisons of rates that are given here weren't tested themselves, and neither they nor the methods' agreement should be read as a forecast of whether or where a film grows. Each surface is one small, ideal patch, which is taken to stay as it is. A rate is that of the most reactive site that was found, however scarce, so a face with few such sites can seem as reactive as one with many. Steps, grain boundaries, dirt, later reactions, the precursor's decomposition in the gas and the growth of nuclei are left out, so a ratio of first steps' rates isn't a film's selectivity. This method's transition states missed our check against measurements: r²SCAN+rVV10 put 18 of 19, mostly of small molecules on silicon and metals, lower against the gas than experiments do, and was off by 0.38 eV on average (76% of their mean size, or 3.7 decades in a rate at 250 °C), and rev-vdW-DF2 by 0.30 eV (59%). A second check judged r²SCAN+rVV10's mean errors by pass marks that we fixed beforehand. Its measurements are mostly of small molecules, and its desorptions mostly of weakly bound ones, near 200 K. The 55 free-energy barriers to desorption from metals were 22% off, mostly too high, which passes, but is no better than guessing one value for all (rev-vdW-DF2 was 30% off, mostly too low, and misses). Without Au and Ag r²SCAN+rVV10's error is 32%, which would miss. The 31 on bare oxides and graphite were 18% off, which passes (rev-vdW-DF2 was 29% off, and misses). The 20 prefactors of desorption were 1.5 decades off, mostly too high, which only just passes, but is no better than guessing one value for all. The 16 free-energy barriers to a first reaction on metals were 26% off, mostly too low, which misses (rev-vdW-DF2 was 26% off, mostly too low, and misses). The 14 free-energy barriers to a layer's decomposition on metals were 51% off, mostly too high, which misses, and is no better than guessing one value for all (rev-vdW-DF2 was 50% off, and misses). The worst was four times too high, in a perfect layer that left its fragments no free site, and 3 more layers gave no value. The 10 chances that a precursor reacts at a collision were 4.2 decades off, too high in 8, which misses, and is no better than guessing one value for all (rev-vdW-DF2 was 4.0 decades off, too high in 8, and misses). About half of those references are our estimates from the dose that saturates a face, whereas the calculation is for its best site. The 12 chances that H₂ or CH₄ reacts at a collision with a metal were 1.6 decades off, too high in 12, which passes (rev-vdW-DF2 was 1.0 decades off, too high in 10, and passes). The 43 full layers' densities were 27% off, which misses. On metals the outcome was right for 42 of 43 molecules that react on heating, and 18 of 27 that leave whole, which misses. Another 5 of its slowest cases hadn't ended. No rate was checked for a precursor of Mo, Ru or Hf, on a native oxide, or for any precursor on a layer. The TaN(100) slab isn't in its lowest form. The values here count from the slab as it was prepared, unless they say otherwise. We didn't test whether a state has taken a lower form. Our TaN(100) has only three planes, which may be too few. The SiO₂ slab isn't in its lowest form. The values here count from the slab as it was prepared, unless they say otherwise.", "definitions": "Energies are electronic ones, in eV, with no zero-point term. A binding energy, a top and a reaction energy count from the surface and the molecule apart, and are negative where they lie lower. A reaction's top is its highest saddle, or what stands in for one, and its products may lie higher still. Its barrier is that top above the whole molecule's bound state, as it's given. No barrier was searched between that state and the gas or a path's start, so the desorption barrier is taken as the binding's size. A reaction's values are those of the site where its path was followed, and its product may lie lower at another. A table of the fastest reaction's rates takes each method's own fastest at each temperature. But on a layer each reaction's way in from the gas was followed too, and gives the top where it's the harder step. A layer's loss counts from the intact layer, with any co-reactant apart. It's that of one of the better-held molecules, so a weaker one may go sooner, and the last ones later. A method that has no value for it is given r²SCAN+rVV10's in the fates. Those and the uptakes are a freshly dosed layer's, before any co-reactant. A star marks what is bound to the surface, and ·H a molecule or ligand that has taken up a hydrogen.", "rates": {"about": "Rates are by transition-state theory, from each named method's energies on r²SCAN+rVV10's structures, with a value for each temperature. The spread is the range of the methods' logarithms. rev-vdW-DF2 and optB88-vdW are close kin, so their agreement shows little. Gases are ideal, with their translation, rigid rotation, symmetry number and spin. Calculated vibrations are r²SCAN+rVV10's harmonic ones, of the whole molecule and of the surface's light atoms that it engages. A small imaginary one counts as real, and any under 50 cm⁻¹ is raised to that. Vibrations from the clean face are r²SCAN+rVV10's harmonic ones for the same sort of state without the inhibitor, so they leave out any entropy that crowding takes. Estimated vibrations come from a rule of ours, which turns a gas's rigid motions into soft vibrations and is fitted to calculated ones, so their prefactors are only typical ones. On 919 calculated states, most of them outside that fit, it misses the free energy's thermal part by 12% on average (about 13-fold in a rate at 280 °C), and by far more with bulky ligands, so it's shifted to match a like calculated state where there is one. Every site is taken to cover 0.2 nm², to match the calculated one, to ignore its neighbours and to trap each molecule that strikes it while it's empty. Desorption follows from that by detailed balance. “At once” marks a constant over kT/h, about 10¹³ s⁻¹, where this theory fails and no spread is given. A reaction's rate is how fast an unreacted site is converted for good, if that were its only reaction. A product can fall back until its by-product leaves, or until a further step uses it up, which is assumed to take a second. Only the time that a site spends unreacted is counted, so a rate can exceed that step's. A layer's group that leaves as a molecule counts as lost only once it's in the gas. An H atom that splits off an arriving molecule on a metal is assumed not to return. The rate includes the wait for a molecule, so it can't exceed the collisions, and methods that all reach that limit may still differ on the barrier. Tunnelling, other conformers and a weakly bound molecule's free gliding are left out, so the spread isn't the whole error. These are single steps on an ideal face, and not rates of growth.", "celsius": [250, 400, 550], "pressures_Pa": {"precursor": 10, "inhibitor": 100, "co-reactant": 100}}, "surfaces": {"TaN(100)": {"is": "bare cubic TaN(100), distorted", "note": "Real cubic TaN has vacancies. This perfect, thin slab distorts, which lifts one top N in four and lowers the energy by about 0.17 eV for each top Ta. That pattern is this cell's, not a measured one, and an adsorbate can change it.", "work_function_eV": {"r²SCAN+rVV10": 3.34}}, "SiO₂": {"is": "amorphous SiO₂ with 4.1 OH per nm²", "note": "This is one patch of 1.5 nm² of one glass, whose sites differ from each other and from other patches'. It has strained small rings, and hollows about 5 Å deep.", "slab's_band_edges_from_the_vacuum_eV": {"r²SCAN+rVV10": {"highest_filled": -8.15, "lowest_empty": -1.93}, "HSE06-D3(BJ)": {"highest_filled": -9.09, "lowest_empty": -1.75}}}}, "precursor_on_the_clean_surfaces": {"TaN(100)": {"cell": "1.54 nm², 96 atoms before the gas, 3×3 k-points and 510 eV", "doubts": ["Some of these results are doubtful; see the notes after them."], "whole_molecule": {"held_by": "4 bonds between its Cl and the face's Ta and 1 bond between its Mo and the face's N", "shortest_distances_Å": {"its Cl to the face's Ta": 2.41, "its Mo to the face's N": 2.25}, "its_most_stretched_bond": "Mo–Cl, by 12%", "bader_charge_of_the_bound_molecule_e": -1.8, "binding_energy_eV": {"r²SCAN+rVV10": -8.25, "rev-vdW-DF2": -7.06, "optB88-vdW": -7.48, "spread": "1.19 eV (14%)"}, "vibrations": "calculated", "desorption": {"log10_prefactor_per_second_at_400_C": 19.1, "log10_rate_constant_per_second": {"r²SCAN+rVV10": [-59.0, -41.6, -30.5], "rev-vdW-DF2": [-47.5, -32.6, -23.2], "optB88-vdW": [-51.6, -35.8, -25.8], "spread": [11.5, 9.0, 7.3]}}}, "fastest_reaction_by_r²SCAN+rVV10_at_400_C": {"equation": "MoCl₅ → MoCl₄* + Cl*", "doubts": ["Some of these results are doubtful; see the notes after them."], "sort": "scission of its Mo–Cl bond", "lengths_at_its_top_Å": {"Mo–Cl, parting": 3.07}, "bader_charge_of_the_gas's_atoms_at_its_end_e": -2.02, "reaction_energy_eV": {"r²SCAN+rVV10": -8.53, "rev-vdW-DF2": -7.67, "optB88-vdW": -7.77, "spread": "0.86 eV (10%)"}, "vibrations": "calculated and estimated", "log10_prefactor_per_second_at_400_C": 12.7, "notes_on_the_results": {"doubts": ["A constrained structure stands in for its transition state, so its rate is rough. By r²SCAN+rVV10 at 400 °C its product mostly falls back, so its rate rests on the assumed further step, and would be higher if that is quicker."]}}, "notes_on_the_results": {"doubts": ["The face has rearranged under the bound molecule, in that 1 of its Ta–N bonds parted. The binding includes that, and no barrier to it was searched for."]}}, "SiO₂": {"cell": "1.45 nm², 101 atoms before the gas, 1×1 k-points and 540 eV", "whole_molecule": {"held_by": "1 bond between its Mo and the face's O and 1 hydrogen bond between its Cl and the face's H", "shortest_distances_Å": {"its Mo to the face's O": 2.28, "its Cl to the face's H": 2.11}, "bader_charge_of_the_bound_molecule_e": -0.04, "binding_energy_eV": {"r²SCAN+rVV10": -1.08, "rev-vdW-DF2": -0.9, "optB88-vdW": -1.18, "HSE06-D3(BJ)": -1.15, "spread": "0.28 eV (26%)"}, "vibrations": "calculated", "desorption": {"log10_prefactor_per_second_at_400_C": 17.6, "log10_rate_constant_per_second": {"r²SCAN+rVV10": [8.3, 10.4, 11.7], "rev-vdW-DF2": [10.0, 11.7, 12.8], "optB88-vdW": [7.4, 9.7, 11.1], "HSE06-D3(BJ)": [7.6, 9.9, 11.3], "spread": [2.6, 2.0, 1.7]}}}, "fastest_reaction_by_r²SCAN+rVV10_at_400_C": {"equation": "O–H* + MoCl₅ → O–MoCl₄* + HCl", "doubts": ["Some of these results are doubtful; see the notes after them."], "sort": "exchange of its Cl with the face's O–H", "lengths_at_its_top_Å": {"O–H, parting": 1.83, "H–Cl, forming": 1.31, "Mo–O, forming": 1.96}, "reaction_energy_with_the_by_product_in_the_gas_eV": {"r²SCAN+rVV10": -0.2, "rev-vdW-DF2": -0.15, "optB88-vdW": -0.4, "HSE06-D3(BJ)": -0.35, "spread": "0.25 eV (125%)"}, "the_same_with_the_product_settled_to_a_lower_form_which_the_rates_do_not_use_eV": {"r²SCAN+rVV10": -0.67, "rev-vdW-DF2": -0.5, "optB88-vdW": -0.65, "HSE06-D3(BJ)": -0.72, "spread": "0.22 eV (33%)"}, "desorption_barrier_of_the_by_product_eV": {"r²SCAN+rVV10": 0.34, "rev-vdW-DF2": 0.31, "optB88-vdW": 0.4, "HSE06-D3(BJ)": 0.37, "spread": "0.09 eV (26%)"}, "vibrations": "calculated", "log10_prefactor_per_second_at_400_C": 13.3, "notes_on_the_results": {"doubts": ["Another proposed path, which might be lower, came to nothing in DFT."]}}, "other_reactions": [{"equation": "MoCl₅ → MoCl₄* + Cl*", "no_result": "DFT followed it, but its top, its product or its rate was unsound, so its values are left out. As calculated it wasn't clearly faster than those that are given, though it might be."}]}}, "inhibitor_on_the_clean_surfaces": {"TaN(100)": {"cell": "1.54 nm², 96 atoms before the gas, 3×3 k-points and 510 eV", "doubts": ["Some of these results are doubtful; see the notes after them."], "whole_molecule": {"held_by": "1 bond between its N and the face's Ta and 4 bonds between its C and the face's Ta", "shortest_distances_Å": {"its N to the face's Ta": 2.18, "its C to the face's Ta": 2.28}, "its_most_stretched_bond": "C–C, by 8%", "bader_charge_of_the_bound_molecule_e": -1.06, "binding_energy_eV": {"r²SCAN+rVV10": -2.55, "rev-vdW-DF2": -2.22, "optB88-vdW": -2.27, "spread": "0.33 eV (13%)"}, "vibrations": "calculated", "desorption": {"log10_prefactor_per_second_at_400_C": 18.2, "log10_rate_constant_per_second": {"r²SCAN+rVV10": [-5.7, -0.3, 3.0], "rev-vdW-DF2": [-2.5, 2.1, 5.0], "optB88-vdW": [-2.9, 1.8, 4.8], "spread": [3.2, 2.4, 2.0]}}}, "fastest_reaction_by_r²SCAN+rVV10_at_400_C": {"equation": "pyridine → C₅H₄N* + H*, by C–H scission, on the face's metal atoms", "doubts": ["Some of these results are doubtful; see the notes after them."], "sort": "scission of one of its C–H bonds on the face's metal atoms", "lengths_at_its_top_Å": {"C–H, parting": 1.47}, "bader_charge_of_the_gas's_atoms_at_its_end_e": -1.09, "reaction_energy_eV": {"r²SCAN+rVV10": -2.55, "rev-vdW-DF2": -2.33, "optB88-vdW": -2.42, "spread": "0.22 eV (9%)"}, "vibrations": "calculated", "log10_prefactor_per_second_at_400_C": 14.2, "notes_on_the_results": {"doubts": ["By r²SCAN+rVV10 at 400 °C its H could return within a second, so its rate holds only if that H is carried off.", "Its reaction energy is that of a lower form of the product, to which no way was calculated."]}}, "other_reactions": [{"equation": "pyridine → C₅H₄N* + H*, by C–H scission, with the H going to the face's N", "doubts": ["Some of these results are doubtful; see the notes after them."], "r²SCAN+rVV10": {"reaction_energy_eV": -1.43}, "notes_on_the_results": {"doubts": ["At 400 °C its product mostly falls back.", "Its reaction energy is that of a lower form of the product, to which no way was calculated."]}}], "notes_on_the_results": {"doubts": ["The single point of the bound molecule has a force of 0.19 eV/Å, where the run that made its structure had 0.02. That run had no spin, and the single point has moments."]}}, "SiO₂": {"cell": "1.45 nm², 101 atoms before the gas, 1×1 k-points and 540 eV", "whole_molecule": {"held_by": "1 hydrogen bond between its N and the face's H", "shortest_distances_Å": {"its N to the face's H": 1.55}, "bader_charge_of_the_bound_molecule_e": 0.1, "binding_energy_eV": {"r²SCAN+rVV10": -1.17, "rev-vdW-DF2": -1.15, "optB88-vdW": -1.32, "HSE06-D3(BJ)": -1.28, "ωB97M-V": -1.12, "spread": "0.20 eV (17%)"}, "vibrations": "calculated", "desorption": {"log10_prefactor_per_second_at_400_C": 16.5, "log10_rate_constant_per_second": {"r²SCAN+rVV10": [6.3, 8.6, 10.0], "rev-vdW-DF2": [6.5, 8.8, 10.2], "optB88-vdW": [4.9, 7.5, 9.1], "HSE06-D3(BJ)": [5.3, 7.8, 9.4], "ωB97M-V": [6.7, 9.0, 10.3], "spread": [1.8, 1.5, 1.2]}}}, "reactions": "None was found, of the sorts that are searched."}}, "inhibitor_layers": {"TaN(100)": {"form": "a layer of C₅H₄N from pyridine, held by C–Ta and N–Ta bonds (pyridine → C₅H₄N* + ½ H₂)", "doubts": ["Some of these results are doubtful; see the notes after them."], "molecules_in_the_cell": 8, "molecules_per_nm2": 5.2, "height_Å": 4.9, "bonds_to_the_face": {"C–Ta": {"for_each_molecule": 1.0, "mean_Å": 2.23}, "N–Ta": {"for_each_molecule": 1.0, "mean_Å": 2.22}}, "share_of_the_face_hidden_from_above": 0.97, "widest_opening_from_above_Å": 0.8, "widest_opening_with_one_missing_Å": 2.0, "energy_of_adding_the_first_eV": {"r²SCAN+rVV10": -2.0, "rev-vdW-DF2": -1.81, "optB88-vdW": -1.91, "spread": "0.19 eV (9%)"}, "notes_on_the_results": {"doubts": ["The program warned of the clean slab (uncompensated moments).", "The program warned of the cell with 1 molecule (density in vacuum).", "The program warned of the cell with 2 molecules (density in vacuum).", "The single point of the cell with 3 molecules lies 0.07 eV below its relaxation's last energy, so the two are in unlike electronic states.", "The program warned of the cell with 3 molecules (density in vacuum).", "The program warned of the cell with 4 molecules (density in vacuum).", "The program warned of the cell with 5 molecules (changed order, density in vacuum).", "The single point of the cell with 6 molecules lies 0.06 eV below its relaxation's last energy, so the two are in unlike electronic states.", "The program warned of the cell with 6 molecules (density in vacuum).", "The program warned of the cell with 7 molecules (density in vacuum).", "The program warned of the cell with 8 molecules (density in vacuum).", "The program warned of the cell with 9 molecules (density in vacuum).", "The metal is weakly magnetic at some coverages and not at others, which may be the functional's or the k-mesh's doing."]}}, "SiO₂": {"form": "a layer of whole pyridine molecules (pyridine → pyridine*)", "doubts": ["Some of these results are doubtful; see the notes after them."], "molecules_in_the_cell": 3, "molecules_per_nm2": 2.1, "height_Å": 2.8, "hydrogen_bonds": {"the face's O–H to its N": {"for_each_molecule": 1.0, "mean_Å": 1.63}}, "share_of_the_face_hidden_from_above": 0.55, "widest_opening_from_above_Å": 5.6, "widest_opening_with_one_missing_Å": 5.7, "face's_protons_left_in_the_cell": {"O–H": 6}, "energy_of_adding_the_first_eV": {"r²SCAN+rVV10": -1.17, "rev-vdW-DF2": -1.15, "optB88-vdW": -1.32, "HSE06-D3(BJ)": -1.28, "ωB97M-V": -1.12, "spread": "0.20 eV (17%)"}, "notes_on_the_results": {"doubts": ["By r²SCAN+rVV10 this form wouldn't be taken up in 100 s at 100 Pa and then stay for a second, between 100 and 300 °C, so the layer may not form.", "The layer that we call full hides 55% of the face, not counting the face's own groups, and has an opening 5.6 Å wide. One more molecule can be added, and only our criterion on its energy stops the layer there."]}}}, "precursor_on_a_full_layer": {"TaN(100)": {"cell": "1.54 nm², with 176 atoms in the slab and its layer, 3×3 k-points and a cutoff of 510 eV", "doubts": ["Some of these results are doubtful; see the notes after them."], "whole_molecule": {"held_by": "the charge that it has traded with the surface, with no bond or hydrogen bond, going by distances", "shortest_distances_Å": {"its Mo to an inhibitor's H": 2.94}, "height_of_its_Mo_above_the_undisturbed_layer's_highest_heavy_atom_Å": 3.4, "bader_charge_of_the_bound_molecule_e": -0.9, "binding_energy_eV": {"r²SCAN+rVV10": -2.57, "rev-vdW-DF2": -2.05, "optB88-vdW": -2.31, "spread": "0.52 eV (20%)"}, "vibrations": "estimated", "desorption": {"log10_prefactor_per_second_at_400_C": 16.8, "log10_rate_constant_per_second": {"r²SCAN+rVV10": [-6.6, -1.3, 2.0], "rev-vdW-DF2": [-1.5, 2.6, 5.2], "optB88-vdW": [-4.0, 0.7, 3.6], "spread": [5.1, 3.9, 3.2]}}}, "note_on_the_rates": "They take the molecule to wait as the bound ion, whose coverage isn't known. An empty site's rate, which is an upper limit, has a log10 of -6.0 at 400 °C in r²SCAN+rVV10.", "notes_on_the_results": {"doubts": ["The bound precursor is partly or wholly an ion, with no bond to the face or the layer. Such ions repel, so this binding holds only for about one to a cell, and doesn't show that they would fill the sites. No hybrid checked that transfer of charge, which semilocal functionals tend to overstate.", "The search met a form of the layer that lies 0.17 eV below the one that it was given, and its energies count from that."]}}, "SiO₂": "It wasn't calculated, since this layer isn't shown to stay at any of these temperatures, by any of the methods."}, "precursor_on_a_layer_with_one_molecule_missing": {"TaN(100)": {"cell": "1.54 nm², with 166 atoms in the slab and its layer, 3×3 k-points and a cutoff of 510 eV", "doubts": ["Some of these results are doubtful; see the notes after them."], "not_searched": ["No further reaction was searched, since in the learned potential the precursor reacts freely with the face itself."], "whole_molecule": {"held_by": "the charge that it has traded with the surface, with no bond or hydrogen bond, going by distances", "shortest_distances_Å": {"its Mo to an inhibitor's H": 2.88}, "height_of_its_Mo_above_the_undisturbed_layer's_highest_heavy_atom_Å": 3.2, "bader_charge_of_the_bound_molecule_e": -0.89, "binding_energy_eV": {"r²SCAN+rVV10": -2.49, "rev-vdW-DF2": -1.95, "optB88-vdW": -2.23, "spread": "0.54 eV (22%)"}, "vibrations": "estimated", "desorption": {"log10_prefactor_per_second_at_400_C": 16.8, "log10_rate_constant_per_second": {"r²SCAN+rVV10": [-5.8, -0.7, 2.5], "rev-vdW-DF2": [-0.6, 3.3, 5.8], "optB88-vdW": [-3.2, 1.3, 4.1], "spread": [5.2, 4.0, 3.3]}}}, "note_on_the_rates": "They take the molecule to wait as the bound ion, whose coverage isn't known. An empty site's rate, which is an upper limit, has a log10 of 4.1 at 400 °C in r²SCAN+rVV10.", "notes_on_the_results": {"doubts": ["The bound precursor is partly or wholly an ion, with no bond to the face or the layer. Such ions repel, so this binding holds only for about one to a cell, and doesn't show that they would fill the sites. No hybrid checked that transfer of charge, which semilocal functionals tend to overstate."]}}, "SiO₂": "It wasn't calculated, since this layer isn't shown to stay at any of these temperatures, by any of the methods."}, "comparison": {"about": "These are calculated steps on ideal slabs, and no forecast of whether or where a film grows, even where the methods agree. A rule that we built on such steps called 22 of 50 published cases of selective deposition rightly (44%), where always saying “no selectivity” gets 25. What follows comes from the same states as the rates above. The precursor's uptake is how often an empty site gains it for at least a second. Where the bound molecule stays that long, every collision is assumed to count, less any that a calculated saddle before that state turns back. Otherwise it's the collisions times the chance of its likeliest reaction that leaves its central atom there. It has a range where a product can fall back or carry that atom off, or where the whole molecule, if it ignored its neighbours, would fill most sites but leaves within a second, as the further step that uses that state up takes a second or no time. Where r²SCAN+rVV10 has a by-product leave within that second, its calculated exit is the further step, and gives no range. By our own criterion the inhibitor stays where a lone molecule takes the layer's form within 100 s at 100 Pa, and then can't return to the gas within a second. A form that loses an H to a metal, or an acidic one to a bare metallic nitride's N or a metal's adsorbed O (whose hop to the metal is assumed), stays instead unless it's over 0.2 eV uphill in free energy, with that H adsorbed or gone as H₂ at 0.1 Pa, and always where we lack the H's energy. The layer is then taken to be complete, unless heat removes one of its molecules, or takes one over the top of a scission on a metal (other than a β hydrogen's), within a second, which may only thin it, and the precursor then has no rate. Nor has it where a form that wouldn't last crosses such a top, or loses one of two fragments other than H, sooner than it returns to the gas. Otherwise, where no form stays the surface is taken to be clean, though a few molecules may still break there, and where only another form does, whose layer wasn't calculated, the precursor has no rate. A layer is full by our own cut-off on what a further molecule gains, and a missing molecule's site is as it was before the inhibitor came. Further bonds, cross-links and reactions of a molecule's leftover ligands are left out, and only a few sorts of loss were searched. A form that has given off a by-product is assumed not to return, though on a hydroxylated oxide it might, by taking a neighbouring OH's proton.", "the_inhibitor's_fate": {"TaN(100)": {"note": "These leave out its decomposition, which has no calculated rate.", "r²SCAN+rVV10": ["stays unless it decomposes", "stays unless it decomposes", "stays unless it decomposes"], "rev-vdW-DF2": ["stays unless it decomposes", "stays unless it decomposes", "stays unless it decomposes"], "optB88-vdW": ["stays unless it decomposes", "stays unless it decomposes", "stays unless it decomposes"]}, "SiO₂": {"r²SCAN+rVV10": ["doesn't stay", "doesn't stay", "doesn't stay"], "rev-vdW-DF2": ["doesn't stay", "doesn't stay", "doesn't stay"], "optB88-vdW": ["doesn't stay", "doesn't stay", "doesn't stay"], "HSE06-D3(BJ)": ["doesn't stay", "doesn't stay", "doesn't stay"], "ωB97M-V": ["doesn't stay", "doesn't stay", "doesn't stay"]}}, "log10_of_the_precursor's_uptake_on_TaN(100)_over_that_on_SiO₂": {"without the inhibitor": {"r²SCAN+rVV10": [1.0, 1.8, 2.2], "rev-vdW-DF2": [2.0, 2.5, 2.8], "optB88-vdW": [0.0, 0.4, 1.0], "spread": [2.0, 2.1, 1.8]}}, "at_400_C": {"the inhibitor": "By r²SCAN+rVV10, on TaN(100) the inhibitor stays unless it decomposes, and on SiO₂ it doesn't stay. On TaN(100) no rate is given for the layer's loss by heat or H₂.", "without the inhibitor": "By r²SCAN+rVV10, on TaN(100) the precursor binds by 8.3 eV and stays, and is assumed to be taken up at every collision, which is an upper limit, as any barrier on its way in is left out. On TaN(100) the face has to rearrange to reach its bound state. On SiO₂ the precursor is taken up by reacting (O–H* + MoCl₅ → O–MoCl₄* + HCl), at about 10^2 s⁻¹. On SiO₂ that reaction may have an easier way than the one that is given, so the rate may be too low. Its calculated uptake is at least tenfold faster on TaN(100) by r²SCAN+rVV10 and rev-vdW-DF2, but within tenfold on the two by optB88-vdW. It's over 1 s⁻¹ on both by all 3 methods."}}, "run_times": {"about": "Measured hours of all the calculations that this pair draws on, most of which other records share. A card is a GPU.", "programs": ["dft", "dft", "PET-MAD-S 1.6.0", "simple-dftd3 1.7"], "r²SCAN+rVV10": {"core_hours": 4531.35}, "rev-vdW-DF2": {"core_hours": 251.06}, "optB88-vdW": {"core_hours": 235.78}, "HSE06-D3(BJ)": {"core_hours": 1.48, "card_hours": 0.09}, "ωB97M-V": {"core_hours": 0.21, "card_hours": 0.07}, "searches, and other runs": {"core_hours": 651.66, "card_hours": 0.15}}}